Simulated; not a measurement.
{"formula": "AgAuZn", "space_group": "Cm", "property": "electric field gradients and quadrupole couplings", "method": {"name": "r²SCAN", "program": "dft", "known_error": "These runs use's own PAW data, which differ from the ground state's."}, "notes": ["The gradients are for atoms at rest. Vzz is the tensor's principal value of largest size. A coupling is the size of eQVzz/h, for the isotope's tabulated quadrupole moment Q (Stone, IAEA, INDC(NDS)-0833, 2021). A site's number counts its element's sites in the structure's order.", "Spin–orbit coupling is left out, which can move the gradients at and beside Au. In our tests it moved some heavy elements' by next to nothing, and Bi's in Bi₂Se₃ by over half."], "caution": "Some of these results are doubtful; see the notes after them.", "values": {"sites": {"Ag1": {"Vzz_1e21_V_per_m2": 4.09, "asymmetry": 0.12}, "Ag2": {"Vzz_1e21_V_per_m2": 2.66, "asymmetry": 0.78}, "Au1": {"Vzz_1e21_V_per_m2": -8.05, "asymmetry": 0.89, "Vzz_axis": "at 60° to its shortest bond (to Zn)", "isotope": "197Au", "quadrupole_coupling_size_MHz": 107, "highest_NQR_line_MHz": 59.8}, "Au2": {"Vzz_1e21_V_per_m2": 5.33, "asymmetry": 0.12, "Vzz_axis": "at 53° to its shortest bond (to Zn)", "isotope": "197Au", "quadrupole_coupling_size_MHz": 70.5, "highest_NQR_line_MHz": 35.3}, "Zn1": {"Vzz_1e21_V_per_m2": -0.59, "asymmetry": 0.23, "isotope": "67Zn", "quadrupole_coupling_size_MHz": 1.75, "highest_NQR_line_MHz": 0.519}, "Zn2": {"Vzz_1e21_V_per_m2": 1.99, "asymmetry": 0.04, "isotope": "67Zn", "quadrupole_coupling_size_MHz": 5.86, "highest_NQR_line_MHz": 1.76}}}, "structure": {"cell": {"a": 8.583, "b": 4.121, "c": 5.648, "beta": 102.58}, "sites": [["Ag", "2a", 0, 0, 0], ["Ag", "2a", 0.3291, 0, 0.1779], ["Au", "2a", 0.3349, 0, 0.683], ["Au", "2a", 0.6605, 0, 0.3599], ["Zn", "2a", 0.6666, 0, 0.8493], ["Zn", "2a", 0.9958, 0, 0.5034]], "relaxed_in": "r²SCAN", "starting_structure": "a calculated one from the Alexandria database"}, "ground_state": {"method": "r²SCAN", "program": "dft", "energy_above_hull_meV_per_atom": 47, "magnetic_order": "none"}, "notes_on_the_results": {"notes": ["By Löwdin's projections in the DFT code, Au1's d orbitals hold 9.79 electrons, and dxy + dx²−y² − (dxz + dyz)/2 − dz² is −0.01, with z along the axis of Vzz; Au2's d orbitals hold 9.79 electrons, and dxy + dx²−y² − (dxz + dyz)/2 − dz² is 0.00, with z along the axis of Vzz. These counts move charge from anions to cations, so they compare only between sites with like neighbours, and to about 0.03 electron. A positive imbalance makes Vzz more positive, but uneven p orbitals, which aren't counted, often outweigh it.", "The gradient at Au1 and Au2 is less sure than the known error says. Those of linear gold(I) were 11 to 38% too small, and those of square-planar gold(III) up to 1.9 mm/s off, most of all where the measured one is near zero.", "At Ag1, Ag2, Zn1 and Zn2, a coarser mesh of k-points may change the gradient by up to a quarter, or by 0.04 × 10²¹ V/m² where it is small.", "Where the asymmetry is near 1, Vzz's sign and axis say little.", "The remaining notes are on the crystal's structure and ground state.", "The crystal lies 47 meV per atom above another structure of this formula, one built by analogy with a form of CeAuZn, in space group P6_3/mmc."]}, "run_times": {"this_property": ["r²SCAN single point with electric field gradients (6 atoms, 3,840 k-points): 72 s on 16 vCPUs (Intel Xeon).", "r²SCAN single point with electric field gradients on a coarser k-mesh as a check (6 atoms, 1,944 k-points): 1.7 min on 4 vCPUs (Intel Xeon).", "r²SCAN single point (6 atoms, 972 k-points): 94 s on 4 vCPUs (Intel Xeon).", "Together these used 32 vCPU-minutes."]}}